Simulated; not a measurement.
{"material": "amorphous Mg₀.₆Si₀.₄O₁.₀₂N₀.₂₅ on 4H-SiC", "family": "amorphous insulators on GaN and silicon carbide", "design": {"channel": "4H-SiC", "host": "Mg", "guest": "Si", "share": 0.4, "nitrogen": 0.2}, "what": "one cell of amorphous Mg₀.₆Si₀.₄O₁.₀₂N₀.₂₅", "formula": "Mg33N14O56Si22", "method": "Quenched from the melt with the learned potential PET-MAD, which also gave the vibrations, and relaxed with its cell in r²SCAN (our DFT code). The gap with vibrations is from one snapshot, so its difference from the gap at rest is noisy. A gap is at Γ. It passes over one filled level for every 20 anions, and up to as many empty ones that are spread over fewer than ten atoms. The optical permittivity is from r²SCAN in VASP.", "check_against_measurements": {"summary": "Barriers for holes were compared with 18 photoemission values from three groups, mostly of simple oxides on GaN. A change of insulator within one group's values was 0.63 eV off, against 1.03 eV for predicting no change, but among the metal oxides alone it was hardly better than predicting no change. Barriers for electrons failed the same check (1.6 eV off, no better than no change), and oxynitrides, the interface's own dipole and the other properties are unchecked.", "properties": {"barrier for holes": {"bar": "missed, with an error in a change of 0.63 eV, where 0.5 was allowed and predicting no change gives 1.03", "least_change_taken_as_resolved": "0.65 eV"}}, "failed": {"barrier for electrons": "an error in a change of 1.63 eV, against a bar of 0.50 and 1.60 for predicting no change"}}, "known_limit": "Against 12 measured cases on GaN and SiC, ten of this method's conduction edges were within about 0.8 eV, as often high as low. MgO's was about 3 eV too low, and that of an oxide of Al and Ti 1.5 eV too high. So a change in the barrier for electrons between insulators was no better than predicting none.", "caveats": ["By our own rule, a cell is partly crystallised if its cations' strongest Bragg peak is over half a perfect crystal's. Glassy ones have 0.15 to 0.4 of it, and some lie between.", "The hybrid's gaps of these glasses can miss those of real films by about 2 eV either way. Silica's is 9.9 eV against a measured 8.9 (Afanas'ev and Stesmans, 2000), and MgO's barriers on GaN are 2.3 eV for holes and 0.1 for electrons, against a measured 1.2 and 2.8 (Supardan and colleagues, 2019)."], "quench_ps": 14.1, "partly_crystallised": false, "density_g_cm3": 2.735, "optical_permittivity_zz": 2.786, "gap_ev": {"r2scan": 3.348, "hse06": 4.211, "dielectric_dependent_pbe0": 5.877, "dielectric_dependent_pbe0_with_vibrations": 5.616}, "cations": {"Mg": {"anions_around": 4.606, "median_bond_angstrom": 2.067}, "Si": {"anions_around": 3.955, "median_bond_angstrom": 1.652}}, "largest_force_left_ev_angstrom": 0.046, "structure_from_learned_potential": {"lattice_angstrom": [[11.571, 0.0, 0.0], [0.0, 11.571, 0.0], [0.0, 0.0, 11.571]], "sites_fractional": [["O", 0.0877, 0.9692, 0.1893], ["Si", 0.7837, 0.6078, 0.5537], ["O", 0.1568, 0.7044, 0.1426], ["N", 0.0193, 0.2655, 0.8416], ["Mg", 0.6339, 0.5328, 0.0899], ["O", 0.0404, 0.4859, 0.928], ["Mg", 0.3055, 0.4717, 0.9471], ["O", 0.6315, 0.3866, 0.7944], ["Mg", 0.6425, 0.2223, 0.8093], ["O", 0.4457, 0.3138, 0.4371], ["O", 0.4873, 0.2085, 0.2514], ["O", 0.7736, 0.7974, 0.9237], ["Mg", 0.8246, 0.228, 0.4765], ["N", 0.4532, 0.3613, 0.9603], ["Mg", 0.555, 0.2584, 0.0689], ["O", 0.1362, 0.0608, 0.9822], ["Mg", 0.666, 0.6675, 0.2808], ["Mg", 0.7323, 0.5245, 0.823], ["Mg", 0.1534, 0.0826, 0.3157], ["Mg", 0.3851, 0.9984, 0.4324], ["Si", 0.9269, 0.4576, 0.425], ["Si", 0.0837, 0.8605, 0.457], ["Si", 0.9356, 0.4652, 0.0199], ["Mg", 0.3363, 0.2206, 0.9599], ["O", 0.2626, 0.8893, 0.058], ["Mg", 0.3901, 0.4703, 0.3544], ["Si", 0.7678, 0.0622, 0.0279], ["O", 0.1077, 0.8436, 0.5975], ["Mg", 0.628, 0.0367, 0.5783], ["O", 0.3887, 0.2236, 0.6484], ["O", 0.517, 0.5632, 0.2488], ["Mg", 0.6053, 0.9279, 0.2421], ["O", 0.1894, 0.8637, 0.7965], ["N", 0.6974, 0.9516, 0.0937], ["Si", 0.8882, 0.6095, 0.2144], ["O", 0.0889, 0.6768, 0.7585], ["Mg", 0.3038, 0.4622, 0.6642], ["Mg", 0.784, 0.2978, 0.0334], ["O", 0.92, 0.2492, 0.6174], ["O", 0.2491, 0.623, 0.5972], ["O", 0.9151, 0.656, 0.5714], ["O", 0.7648, 0.5453, 0.2201], ["Si", 0.1903, 0.006, 0.0995], ["Mg", 0.513, 0.0179, 0.9379], ["N", 0.3289, 0.6479, 0.3563], ["O", 0.8911, 0.7458, 0.237], ["O", 0.0924, 0.2371, 0.2964], ["O", 0.8654, 0.147, 0.0939], ["O", 0.4466, 0.9882, 0.2683], ["O", 0.5671, 0.1059, 0.7186], ["N", 0.6816, 0.1619, 0.962], ["Mg", 0.8982, 0.7433, 0.4144], ["Si", 0.4451, 0.8569, 0.6364], ["O", 0.2332, 0.4374, 0.283], ["O", 0.7925, 0.0555, 0.5481], ["N", 0.2866, 0.664, 0.9465], ["O", 0.8847, 0.3446, 0.3533], ["Si", 0.4397, 0.6841, 0.267], ["N", 0.7314, 0.6817, 0.4422], ["Si", 0.4229, 0.1004, 0.7162], ["N", 0.0851, 0.0871, 0.6863], ["Si", 0.5203, 0.4418, 0.8639], ["Mg", 0.7275, 0.3896, 0.2863], ["Si", 0.0717, 0.817, 0.735], ["O", 0.9389, 0.3542, 0.102], ["Si", 0.3429, 0.2558, 0.5207], ["Si", 0.2721, 0.7464, 0.0697], ["N", 0.2021, 0.3324, 0.0021], ["Mg", 0.6293, 0.8108, 0.4597], ["O", 0.582, 0.5642, 0.9199], ["O", 0.7136, 0.935, 0.375], ["O", 0.4365, 0.7534, 0.7358], ["O", 0.8124, 0.461, 0.9542], ["N", 0.9409, 0.871, 0.761], ["O", 0.4613, 0.1147, 0.0638], ["O", 0.9944, 0.8019, 0.9798], ["Si", 0.5412, 0.2195, 0.3839], ["O", 0.5809, 0.8757, 0.6033], ["Mg", 0.9363, 0.2235, 0.2362], ["Mg", 0.1472, 0.3548, 0.4058], ["Mg", 0.1678, 0.6129, 0.2927], ["Mg", 0.0872, 0.6575, 0.939], ["O", 0.435, 0.5055, 0.7675], ["N", 0.3768, 0.9867, 0.6283], ["O", 0.2588, 0.3647, 0.5334], ["Mg", 0.9352, 0.9862, 0.6301], ["Si", 0.3491, 0.6577, 0.4998], ["O", 0.9623, 0.5539, 0.3223], ["Mg", 0.9897, 0.1361, 0.9651], ["O", 0.0856, 0.7335, 0.4], ["N", 0.2653, 0.1119, 0.1764], ["Mg", 0.0734, 0.6069, 0.5929], ["O", 0.5286, 0.1019, 0.4566], ["O", 0.7053, 0.5963, 0.6718], ["O", 0.5372, 0.778, 0.3148], ["Mg", 0.2058, 0.0281, 0.5803], ["Si", 0.8324, 0.9996, 0.4176], ["O", 0.6651, 0.3643, 0.1337], ["Mg", 0.4687, 0.7055, 0.9117], ["O", 0.3927, 0.7272, 0.1423], ["N", 0.9458, 0.9131, 0.4536], ["Si", 0.0139, 0.2091, 0.7086], ["O", 0.2814, 0.1462, 0.4584], ["O", 0.5504, 0.8482, 0.9473], ["Si", 0.8968, 0.8645, 0.8987], ["O", 0.6671, 0.2741, 0.3941], ["Mg", 0.1902, 0.3052, 0.1725], ["Si", 0.4087, 0.0986, 0.1919], ["Si", 0.6715, 0.8253, 0.0207], ["O", 0.1865, 0.9523, 0.4249], ["Mg", 0.2035, 0.0255, 0.8318], ["O", 0.0455, 0.4571, 0.4962], ["O", 0.449, 0.5625, 0.5289], ["Mg", 0.5349, 0.6025, 0.6659], ["Mg", 0.0208, 0.8189, 0.1483], ["O", 0.8665, 0.1143, 0.348], ["O", 0.9516, 0.5857, 0.0922], ["O", 0.6551, 0.7143, 0.1061], ["Si", 0.1194, 0.3644, 0.8874], ["O", 0.8103, 0.4741, 0.5027], ["N", 0.3684, 0.0897, 0.8476], ["O", 0.3907, 0.7928, 0.5202], ["O", 0.2044, 0.4281, 0.7938], ["O", 0.8707, 0.0022, 0.9386], ["Mg", 0.2666, 0.7104, 0.7719]]}, "structure_after_r2scan": {"lattice_angstrom": [[11.765, -0.052, -0.078], [-0.052, 11.378, 0.311], [-0.078, 0.311, 11.403]], "sites_fractional": [["O", 0.1019, 0.9749, 0.1827], ["Si", 0.7871, 0.5978, 0.5612], ["O", 0.1583, 0.7112, 0.1374], ["N", 0.0073, 0.2799, 0.8304], ["Mg", 0.6217, 0.5317, 0.1089], ["O", 0.0331, 0.5006, 0.9192], ["Mg", 0.3139, 0.4812, 0.9665], ["O", 0.6196, 0.3875, 0.8069], ["Mg", 0.6532, 0.2246, 0.8039], ["O", 0.4491, 0.317, 0.4278], ["O", 0.4861, 0.2019, 0.2514], ["O", 0.7789, 0.8002, 0.9108], ["Mg", 0.8118, 0.2094, 0.4721], ["N", 0.4508, 0.3565, 0.9898], ["Mg", 0.562, 0.2459, 0.0826], ["O", 0.1386, 0.0739, 0.9708], ["Mg", 0.7112, 0.7196, 0.2685], ["Mg", 0.724, 0.5268, 0.8371], ["Mg", 0.175, 0.0929, 0.3005], ["Mg", 0.3806, 0.9918, 0.4459], ["Si", 0.9224, 0.4438, 0.4405], ["Si", 0.0814, 0.8709, 0.4468], ["Si", 0.9398, 0.4677, 0.0196], ["Mg", 0.3214, 0.2257, 0.9724], ["O", 0.265, 0.8952, 0.0421], ["Mg", 0.3706, 0.4643, 0.3381], ["Si", 0.7761, 0.0597, 0.0238], ["O", 0.1096, 0.8506, 0.5894], ["Mg", 0.6218, 0.0289, 0.5876], ["O", 0.3904, 0.2314, 0.6458], ["O", 0.4966, 0.5466, 0.2351], ["Mg", 0.5918, 0.937, 0.2221], ["O", 0.1912, 0.8708, 0.7882], ["N", 0.7184, 0.9392, 0.092], ["Si", 0.8899, 0.602, 0.2225], ["O", 0.0891, 0.6828, 0.7662], ["Mg", 0.3073, 0.4629, 0.6573], ["Mg", 0.7827, 0.2962, 0.0361], ["O", 0.8997, 0.1995, 0.6262], ["O", 0.2434, 0.6242, 0.5944], ["O", 0.9239, 0.6273, 0.5839], ["O", 0.7635, 0.5488, 0.2292], ["Si", 0.1983, 0.0109, 0.0863], ["Mg", 0.5259, 0.0268, 0.9363], ["N", 0.3364, 0.6471, 0.3579], ["O", 0.8888, 0.7421, 0.2362], ["O", 0.0938, 0.2368, 0.286], ["O", 0.872, 0.1471, 0.0883], ["O", 0.431, 0.9747, 0.2888], ["O", 0.5679, 0.1068, 0.7244], ["N", 0.6836, 0.1615, 0.9634], ["Mg", 0.9136, 0.7307, 0.426], ["Si", 0.4413, 0.8556, 0.6425], ["O", 0.21, 0.453, 0.2705], ["O", 0.776, 0.0342, 0.5347], ["N", 0.2881, 0.6659, 0.9503], ["O", 0.882, 0.3369, 0.3591], ["Si", 0.4471, 0.6772, 0.2636], ["N", 0.7459, 0.6839, 0.4475], ["Si", 0.4248, 0.1065, 0.7233], ["N", 0.1035, 0.1043, 0.6842], ["Si", 0.5118, 0.4345, 0.8811], ["Mg", 0.7256, 0.3915, 0.2979], ["Si", 0.0733, 0.8234, 0.7283], ["O", 0.9645, 0.3518, 0.1022], ["Si", 0.3461, 0.2612, 0.5132], ["Si", 0.275, 0.7514, 0.0672], ["N", 0.1967, 0.3505, 0.9799], ["Mg", 0.6265, 0.7987, 0.4604], ["O", 0.5735, 0.5643, 0.9224], ["O", 0.7113, 0.917, 0.3524], ["O", 0.4324, 0.7481, 0.7443], ["O", 0.8163, 0.4566, 0.9599], ["N", 0.947, 0.8815, 0.7531], ["O", 0.5077, 0.0654, 0.0972], ["O", 0.9935, 0.8111, 0.9828], ["Si", 0.5386, 0.2162, 0.385], ["O", 0.5737, 0.8657, 0.6028], ["Mg", 0.9359, 0.2177, 0.2383], ["Mg", 0.1411, 0.352, 0.4009], ["Mg", 0.1723, 0.6263, 0.2956], ["Mg", 0.0883, 0.67, 0.9481], ["O", 0.4168, 0.4934, 0.7869], ["N", 0.3785, 0.9896, 0.641], ["O", 0.2695, 0.3776, 0.512], ["Mg", 0.929, 0.0058, 0.6204], ["Si", 0.348, 0.6621, 0.5036], ["O", 0.9606, 0.5501, 0.3395], ["Mg", 0.9913, 0.1439, 0.9599], ["O", 0.0855, 0.7495, 0.3802], ["N", 0.2838, 0.1165, 0.1476], ["Mg", 0.0739, 0.5621, 0.638], ["O", 0.5233, 0.097, 0.4637], ["O", 0.705, 0.5909, 0.678], ["O", 0.5487, 0.7655, 0.3053], ["Mg", 0.2053, 0.0205, 0.5831], ["Si", 0.8219, 0.9858, 0.4053], ["O", 0.6725, 0.3575, 0.1419], ["Mg", 0.4684, 0.7144, 0.9238], ["O", 0.3957, 0.7376, 0.1401], ["N", 0.9435, 0.9141, 0.4469], ["Si", 0.0137, 0.2097, 0.7059], ["O", 0.2848, 0.1519, 0.4535], ["O", 0.5617, 0.8554, 0.9374], ["Si", 0.9003, 0.8721, 0.8911], ["O", 0.6634, 0.2679, 0.4001], ["Mg", 0.1453, 0.3439, 0.152], ["Si", 0.4149, 0.0846, 0.1965], ["Si", 0.6814, 0.8247, 0.0102], ["O", 0.1861, 0.9631, 0.4195], ["Mg", 0.2135, 0.0318, 0.8285], ["O", 0.0376, 0.4217, 0.5142], ["O", 0.4489, 0.5754, 0.5521], ["Mg", 0.5339, 0.601, 0.6899], ["Mg", 0.0229, 0.8251, 0.1552], ["O", 0.8496, 0.1096, 0.3375], ["O", 0.955, 0.5807, 0.1011], ["O", 0.6587, 0.7085, 0.0958], ["Si", 0.1084, 0.3831, 0.8664], ["O", 0.8046, 0.4596, 0.5124], ["N", 0.3761, 0.1014, 0.8593], ["O", 0.3788, 0.8039, 0.5228], ["O", 0.1645, 0.4454, 0.7481], ["O", 0.8733, 0.0115, 0.9259], ["Mg", 0.2634, 0.7089, 0.7718]]}, "run_times": ["r²SCAN and HSE06 on the channel's crystal in our DFT code (8 atoms): 8 s on 16 vCPUs (Intel Xeon).", "melt, quench and vibrations of the glass with PET-MAD, 6 runs (125 atoms): 2,626 to 3,524 s each on 4 vCPUs (AMD EPYC).", "r²SCAN relaxation of the glass in our DFT code, 6 runs (125 atoms): 134 to 455 s each on 16 vCPUs (AMD EPYC, Intel Xeon).", "levels of the glass in our DFT code, once with HSE06 and twice with dielectric-dependent PBE0, 6 runs (125 atoms): 234 to 472 s each on 16 vCPUs (AMD EPYC, Intel Xeon).", "melt and quench of the insulator on the channel with PET-MAD, 10 runs (299 atoms): 787 to 2,146 s each on 16 vCPUs (AMD EPYC, Intel Xeon).", "r²SCAN relaxation of the stack in our DFT code, 10 runs (395 atoms): 208 to 486 s each on 16 vCPUs (Intel Xeon)."]}